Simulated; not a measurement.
{"formula": "Zr2FePdSb2", "space_group": "I-42d", "property": "elastic stiffness", "method": {"name": "r²SCAN, from the stresses under strains of about 1% with the atoms relaxed, at 0 K", "program": "dft", "known_error": "In our tests of r²SCAN on semiconductors and insulators without moments, the bulk modulus was typically 6% from the measured one (167 crystals), and the shear modulus 4%, mostly too high (57)."}, "notes": ["The constants are the independent ones, in Voigt's notation, with x along a and y in the plane of a and b.", "The first three moduli are a polycrystal's, as Hill's means of Reuss's and Voigt's bounds, and they give the sound speeds and the Debye temperature. The hydrostatic bulk modulus is a single crystal's, in the limit of zero pressure. The minimum conductivity is Cahill's estimate of what vibrations alone would carry in the same solid fully disordered, at high temperature, and isn't the crystal's.", "An elastically stable crystal can still have unstable vibrations.", "The values leave out spin–orbit coupling."], "caution": "The crystal's structure or ground state is in some doubt; see the notes after the results.", "structure": {"cell": {"a": 6.241, "c": 12.358}, "sites": [["Zr", "8d", 0.2376, 0.25, 0.125], ["Fe", "4a", 0, 0, 0], ["Pd", "4b", 0, 0, 0.5], ["Sb", "8d", 0.7644, 0.25, 0.125]], "relaxed_in": "r²SCAN", "starting_structure": "a calculated one from the Open Quantum Materials Database"}, "values": {"bulk_modulus_GPa": 138, "shear_modulus_GPa": 68.1, "young_modulus_GPa": 175, "poisson_ratio": 0.29, "elastically_stable": true, "elastic_constants_GPa": {"C11": 231, "C12": 93.8, "C13": 87.7, "C33": 242, "C44": 67.0, "C66": 62.1}, "density_g_per_cm3": 8.12, "hydrostatic_bulk_modulus_GPa": 138, "bulk_modulus_bounds_GPa": [138, 138], "shear_modulus_bounds_GPa": [67.9, 68.2], "universal_anisotropy_index": 0.02, "bulk_over_shear_modulus": 2.03, "young_moduli_along_x_y_z_GPa": [180, 180, 195], "linear_compressibilities_along_x_y_z_per_TPa": [2.44, 2.44, 2.36], "longitudinal_sound_speed_km_per_s": 5.31, "transverse_sound_speed_km_per_s": 2.9, "mean_sound_speed_km_per_s": 3.23, "debye_temperature_K": 354, "minimum_lattice_thermal_conductivity_W_per_m_K": 0.84}, "ground_state": {"method": "r²SCAN", "program": "dft", "energy_above_hull_meV_per_atom": 0, "magnetic_order": "none"}, "notes_on_the_results": {"notes": ["The remaining notes are on the crystal's structure and ground state.", "Without spin–orbit coupling, a narrow gap in r²SCAN of a compound of Sb, Te, Hg or Tl can be too wide as well as too narrow."]}, "run_times": {"this_property": ["r²SCAN relaxation in a fixed cell for the elastic constants, 4 runs (12 atoms, 245 k-points, 4 steps): 39 to 68 s each on 16 vCPUs (AMD EPYC), summing to 3.3 min."]}}